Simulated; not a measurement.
{"formula": "Hf2WCr3", "space_group": "R-3m", "property": "orbital make-up of the electronic states", "method": {"name": "r²SCAN, with Löwdin's projections of the states", "program": "our DFT code", "known_error": "In our tests on 61 crystals, our DFT code and VASP agreed within 0.05 eV on a centre and 1 point on a share nine times in ten, but another choice of orbitals often changes a share by 10 to 60% of itself, and typically moves a centre by 0.1 eV, or by 0.3 for an early metal's d and 0.7 for a metal's p."}, "notes": ["Our DFT code projects the states on free atoms' orbitals, made orthogonal by Löwdin's method, and our own script averages over energy, so counts and shares are approximate.", "A shell's centre is the mean energy of the middle 80% of its filled states, over all its element's atoms, and its marks are the means around their 10% and 90% points. Its count includes its share of the bonds, so a formally empty shell has one too.", "Energies are from the Fermi level, and states are counted down to −17 eV. A shell may have gaps between its marks, so its centre is a mean and needn't be a level. Weight in a distant band can pull a mark far out, and the centre too.", "Densities of states are of both spins, and are converged to about 5%, except beside narrow peaks and in dips. Those at the Fermi level are averaged over about 0.1 eV, so beside a steep edge they take in its tail.", "The rest of the states lies in shells that aren't named, such as most elements' outer s, or in no orbital, as between the atoms. Most metals' empty p shells aren't projected on, so their neighbours' counts and shares take in part of that weight.", "These states are calculated without spin–orbit coupling, which would split Hf 5d and W 5d.", "The remaining notes are on the crystal's structure and ground state.", "r²SCAN puts the magnetic metals Cr, Fe and Co too low in energy beside many of their compounds, so one that has been made can seem unstable, most of all where that element is among its competing phases.", "r²SCAN can give a metal moments that are too large, or that the real one lacks, and can choose the wrong order."], "caution": "The crystal's structure or ground state is in some doubt; see the notes after the results.", "structure": {"cell": {"a": 5.092, "c": 12.601}, "sites": [["Hf", "6c", 0, 0, 0.3758], ["W", "3a", 0, 0, 0], ["Cr", "9d", 0.5, 0, 0.5]], "relaxed_in": "r²SCAN", "starting_structure": "a calculated one from the Alexandria database"}, "values": {"filled_shells": {"Hf 5d": {"electrons_per_atom": 3.0, "centre_eV": -1.82, "lower_mark_eV": -3.9, "upper_mark_eV": -0.5}, "W 5d": {"electrons_per_atom": 5.0, "centre_eV": -2.35, "lower_mark_eV": -4.0, "upper_mark_eV": -0.9}, "Cr 3d": {"electrons_per_atom": 5.1, "centre_eV": -1.73, "lower_mark_eV": -3.5, "upper_mark_eV": -0.6}}, "states_at_the_fermi_level_per_eV_per_atom": 0.43, "mean_states_per_eV_per_atom_in_ranges_from_the_fermi_level": {"−1.5 to 0 eV": 1.34, "−0.3 to 0 eV": 0.45, "0 to 0.3 eV": 0.53, "0 to 1.5 eV": 1.02}, "shares_at_the_fermi_level_percent": {"Cr 3d": 58, "Hf 5d": 21, "W 5d": 9, "the rest": 11}, "states_at_the_fermi_level_per_eV_per_atom_of_its_element": {"Hf 5d": 0.27, "W 5d": 0.24, "Cr 3d": 0.5}}, "ground_state": {"method": "r²SCAN", "program": "our DFT code", "energy_above_hull_meV_per_atom": 85, "magnetic_order": "ferrimagnetic"}, "notes_on_the_results": {"notes": ["Within 1.5 eV of the Fermi level the density of states, per eV and atom and averaged over about 0.1 eV, is highest (1.92) at −0.90 eV. It stays above half of that from −2.23 to −0.43 eV, which reaches beyond those 1.5 eV. Within 1.5 eV of the Fermi level it is lowest (0.41) at −0.05 eV.", "The remaining notes are on the crystal's structure and ground state.", "In its magnetic order, a distortion strains the crystal by up to 0.3%, which is averaged out in the structure that is given."]}, "run_times": {"this_property": ["Our DFT code, r²SCAN single point with density of states (12 atoms, 405 k-points, 2,048-point k-mesh for the density of states, spin-polarised): 3.3 min on 16 vCPUs (AMD EPYC)."]}}